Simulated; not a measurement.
{"formula": "RbAu2SbSe4", "space_group": "I222", "property": "band gap", "method": {"name": "HSE06, without phonons or spin–orbit coupling, but for the values that name the coupling", "program": "dft", "known_error": "In our tests on 150 semiconductors to which it gave 1 to 4 eV, HSE06 missed the measured gap by 0.3 eV on average, and was up to about 1 eV too narrow in ionic ones."}, "notes": ["The change that spin–orbit coupling makes to the gap is from HSE06 made self-consistent with it.", "Coordinates of k are in the reciprocal axes of the conventional cell."], "structure": {"cell": {"a": 6.656, "b": 8.327, "c": 8.848}, "sites": [["Rb", "2a", 0, 0, 0], ["Au", "4j", 0, 0.5, 0.1707], ["Sb", "2c", 0, 0, 0.5], ["Se", "8k", 0.211, 0.1787, 0.333]], "relaxed_in": "r²SCAN+rVV10", "starting_structure": "a calculated one from the Alexandria database"}, "values": {"band_gap_eV": 1.27, "gap_type": "direct", "valence_top_at": "zone-boundary point k = (0, 0, 1)", "conduction_bottom_at": "zone-boundary point k = (0, 0, 1)", "least_direct_gap_eV": 1.27, "band_gap_with_spin_orbit_eV": 1.24, "least_direct_gap_with_spin_orbit_eV": 1.24}, "ground_state": {"method": "r²SCAN+rVV10", "program": "dft", "energy_above_hull_meV_per_atom": 63, "band_gap_eV": 0.77, "band_gap_with_spin_orbit_eV": 0.75, "magnetic_order": "none"}, "run_times": {"this_property": ["HSE06 single point with band energies, 2 runs (8 atoms): 14 s (3×3×3 k-mesh, bands at 1 k-point) and 16 s (4×4×4 k-mesh, bands at 2 k-points) on 16 vCPUs.", "HSE06+SOC single point with band energies (8 atoms, 3×3×3 k-mesh, bands at 1 k-point): 2.1 min on 16 vCPUs (Intel Xeon).", "Together these used 41 vCPU-minutes."]}}